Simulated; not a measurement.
{"formula": "CsBiHgCl6", "space_group": "P312", "property": "electric field gradients and quadrupole couplings", "method": {"name": "r²SCAN+rVV10", "program": "dft", "known_error": "These runs use's own PAW data, which differ from the ground state's."}, "notes": ["Spin–orbit coupling is left out, which can move the gradients at and beside Bi and Hg. In our tests it moved some heavy elements' by next to nothing, and Bi's in Bi₂Se₃ by over half.", "We haven't compared a gradient at Hg with measurement, so the known error doesn't cover it."], "caution": "The crystal's structure or ground state is in some doubt; see the notes after the results.", "structure": {"cell": {"a": 7.022, "c": 7.468}, "sites": [["Cs", "1a", 0, 0, 0], ["Bi", "1d", "1/3", "2/3", 0.5], ["Hg", "1f", "2/3", "1/3", 0.5], ["Cl", "6l", 0.3813, 0.0045, 0.7103]], "relaxed_in": "r²SCAN+rVV10", "starting_structure": "a calculated one from the Alexandria database"}, "values": {"sites": {"Cs": {"Vzz_1e21_V_per_m2": -3.15, "asymmetry": 0.0, "isotope": "133Cs", "quadrupole_coupling_size_MHz": 0.261, "highest_NQR_line_MHz": 0.056}, "Bi": {"Vzz_1e21_V_per_m2": -0.061, "asymmetry": 0.0, "Vzz_axis": "along c", "isotope": "209Bi", "quadrupole_coupling_size_MHz": 0.625, "highest_NQR_line_MHz": 0.104}, "Hg": {"Vzz_1e21_V_per_m2": -0.63, "asymmetry": 0.0, "isotope": "201Hg", "quadrupole_coupling_size_MHz": 5.92, "highest_NQR_line_MHz": 2.96}, "Cl": {"Vzz_1e21_V_per_m2": -9.1, "asymmetry": 0.56, "isotope": "35Cl", "quadrupole_coupling_size_MHz": 18.0, "highest_NQR_line_MHz": 9.45}}}, "ground_state": {"method": "r²SCAN+rVV10", "program": "dft", "energy_above_hull_meV_per_atom": 53, "magnetic_order": "none"}, "notes_on_the_results": {"notes": ["The gradients are for atoms at rest. Vzz is the tensor's principal value of largest size. A coupling is the size of eQVzz/h, for the isotope's tabulated quadrupole moment Q (Stone, IAEA, INDC(NDS)-0833, 2021, and for Bi arXiv:2503.19488).", "By Löwdin's projections in the DFT code, Bi's p orbital along the axis of Vzz holds 0.60 electrons, and the two across it 0.61 each on average. These counts move charge from anions to cations, so they compare only between sites with like neighbours, and to about 0.03 electron. In our tests an imbalance of under 0.2 electron followed the gradient poorly.", "The remaining notes are on the crystal's structure and ground state.", "Spin–orbit coupling narrows the gap in r²SCAN+rVV10 little, if at all. In our tests on such compounds of Pb, Bi or Po, that gap was typically 20 to 30% narrower than HSE06's, which may itself be too wide."]}, "run_times": {"this_property": ["r²SCAN+rVV10 single point with electric field gradients (9 atoms, 150 k-points): 24 s on 4 vCPUs (Intel Xeon).", "r²SCAN+rVV10 single point (9 atoms, 150 k-points): 31 s on 4 vCPUs (Intel Xeon).", "Together these used 3.7 vCPU-minutes."]}}